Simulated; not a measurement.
{"material": "PbBi₂Te₄ on Bi₂Te₂S", "family": "stacked monolayers of unlike semiconductors", "design": {"first": "Bi2Te2S", "second": "PbBi2Te4"}, "what": "The band offsets of one monolayer on another. The barrier for an electron is the second sheet's conduction edge less the first's, and for a hole the first's valence edge less the second's. Where a sheet's two faces are of different elements, the one named last faces the other sheet. A polar sheet's free structure may be given either way up. No sheet's stability was tested. Structures are Cartesian, in Å.", "method": "The programs are VASP 6.6.1 (our patched build r9) and our DFT code, both without spin polarisation. Each free sheet is relaxed in r²SCAN+rVV10 in VASP, within its structure type, after a rough relaxation in PBEsol. Its band edges against the vacuum are from HSE06 in VASP, plus a shift by spin–orbit coupling. Its r²SCAN edges, which are given for comparison, are also VASP's, without the coupling. For Bi₂Te₂S, the spin–orbit shift is the difference between HSE06's bands with and without the coupling, in our DFT code. That sheet's bands are then interpolated onto a finer k-mesh, with the help of r²SCAN's bands with the coupling, also from our DFT code. For PbBi₂Te₄, the spin–orbit shift is the difference between HSE06's bands with and without the coupling, in our DFT code. That sheet's bands are then interpolated onto a finer k-mesh, with the help of r²SCAN's bands with the coupling, also from our DFT code. A slightly strained common cell gives the spacing, the binding and the dipole that joining makes, which is added to the offsets. The stack is relaxed in r²SCAN+rVV10 in VASP, with no dipole correction. Its binding and dipole are from single points in r²SCAN+rVV10 in our DFT code, with a dipole correction and without spin–orbit coupling. The common cell stands for a twisted or incommensurate stack, on which the spacing and binding depend. The sheets' mixing of states and screening of each other are left out, as are excitons, and an alloy is one ordered cell. The check against measurements used only VASP, with spin–orbit shifts from r²SCAN, so the steps in our DFT code are untested against measurement.", "check_against_measurements": {"summary": "No barrier for electrons was scored against a measurement in this family. Five between dichalcogenides of Mo, W or Pt were missed by 0.07 eV on average (Baranowski 2017, Li 2021, Catanzaro 2023, Zhao 2024, Zhang 2025). The one that was found for another sheet, from MoS₂ into BN, is converted from two measurements for holes that disagree (Xing 2020, Huberich 2026), and the calculation is 1.3 eV under their mean. The barrier for holes failed its check, mostly through doubtful measurements that it missed by up to 2.8 eV, as from WSe₂ into SnS₂ (Zribi 2019). It was 0.4 to 0.5 eV too small into BN from three dichalcogenides (Ulstrup 2019, Sushko 2020, Magorrian 2022), and 0.4 too large from MoSe₂ into PbI₂ (Xiao 2020). From WS₂ into GaS it is 0.97 eV, against 0.58 for stoichiometric GaS and 0.92 for a sulphur-poor film (Lu 2021). The least change below is a guess from those misses. No binding energy was checked.", "properties": {"barrier for electrons": {"bar": "unchecked", "least_change_taken_as_resolved": "0.6 eV"}}, "failed": {"barrier for holes": "an error in a change of 1.12 eV, against a bar of 0.35 and 1.07 for predicting no change, mostly through three doubtful measurements among nine"}}, "caution": "Some of these results are doubtful; see the notes after them.", "first": {"name": "Bi2Te2S", "formula": "Bi2Te2S", "structure_type": "five planes, like Bi₂Te₃", "edges_against_the_facing_vacuum_eV": {"r2SCAN": {"valence": -5.664, "conduction": -4.424}, "HSE06": {"valence": -5.842, "conduction": -4.404}, "HSE06_with_spin_orbit_shift": {"valence": -5.607, "conduction": -5.032}}, "edges_in_this_cell's_zone": ["0.12 Å⁻¹ from Γ", "Γ"], "gap_eV": 0.576, "least_direct_gap_eV": 0.724, "vacuum_rise_from_far_to_facing_side_eV": 0.0, "before_relaxing": {"symbols": ["Te", "Bi", "S", "Bi", "Te"], "cell": [[4.5, 0.0, 0.0], [-2.25, 3.897114, 0.0], [0.0, 0.0, 18.231097]], "positions": [[0.0, 0.0, 7.0], [0.0, 2.598076, 8.5], [2.25, 1.299038, 9.115549], [0.0, 0.0, 9.731097], [0.0, 2.598076, 11.231097]]}, "relaxed": {"symbols": ["Te", "Bi", "S", "Bi", "Te"], "cell": [[4.242655, 0.0, 0.0], [-2.121328, 3.674247, 0.0], [0.0, 0.0, 21.050007]], "positions": [[0.0, 0.0, 7.0], [0.0, 2.449498, 8.779352], [2.121328, 1.224749, 10.525004], [-0.0, 0.0, 12.270655], [0.0, 2.449498, 14.050007]]}}, "second": {"name": "PbBi2Te4", "formula": "PbBi2Te4", "structure_type": "seven planes, like GeBi₂Te₄", "edges_against_the_facing_vacuum_eV": {"r2SCAN": {"valence": -5.625, "conduction": -4.274}, "HSE06": {"valence": -5.757, "conduction": -4.276}, "HSE06_with_spin_orbit_shift": {"valence": -5.534, "conduction": -5.085}}, "edges_in_this_cell's_zone": ["0.12 Å⁻¹ from Γ", "Γ"], "gap_eV": 0.449, "least_direct_gap_eV": 0.602, "vacuum_rise_from_far_to_facing_side_eV": 0.0, "before_relaxing": {"symbols": ["Bi", "Te", "Te", "Pb", "Te", "Bi", "Te"], "cell": [[4.467684, -0.0, 0.0], [-2.233842, 3.869128, 0.0], [0.0, 0.0, 25.323528]], "positions": [[0.0, -0.0, 16.65275], [0.0, 2.579418, 14.619537], [2.233842, 1.289709, 18.323528], [2.233842, 1.289709, 12.661764], [0.0, 0.0, 10.703991], [0.0, 2.579418, 8.670778], [2.233842, 1.289709, 7.0]]}, "relaxed": {"symbols": ["Bi", "Te", "Te", "Pb", "Te", "Bi", "Te"], "cell": [[4.429005, 0.0, 0.0], [-2.214503, 3.835631, 0.0], [0.0, 0.0, 25.330709]], "positions": [[2.214503, 3.835631, 16.651741], [0.0, 2.557087, 14.618971], [2.214503, 1.278544, 18.330709], [2.214503, 1.278544, 12.665354], [4.429005, 0.0, 10.711737], [0.0, 2.557087, 8.678968], [2.214503, 1.278544, 7.0]]}}, "alignment": "type I, with both carriers lowest in PbBi₂Te₄", "barriers_from_first_into_second_eV": {"electron": -0.09, "hole": -0.036}, "stack": {"principal_strains": [[0.0222, 0.0222], [-0.0208, -0.0208]], "spacing_A": 3.581, "rigid_binding_meV_per_A2": 13.88, "rise_of_second_sheet_by_the_dipole_eV": -0.037, "before_relaxing": {"symbols": ["Te", "Bi", "S", "Bi", "Te", "Te", "Bi", "S", "Bi", "Te", "Te", "Bi", "S", "Bi", "Te", "Te", "Bi", "S", "Bi", "Te", "Te", "Bi", "S", "Bi", "Te", "Te", "Bi", "S", "Bi", "Te", "Te", "Bi", "S", "Bi", "Te", "Bi", "Te", "Te", "Pb", "Te", "Bi", "Te", "Bi", "Te", "Te", "Pb", "Te", "Bi", "Te", "Bi", "Te", "Te", "Pb", "Te", "Bi", "Te", "Bi", "Te", "Te", "Pb", "Te", "Bi", "Te", "Bi", "Te", "Te", "Pb", "Te", "Bi", "Te", "Bi", "Te", "Te", "Pb", "Te", "Bi", "Te", "Bi", "Te", "Te", "Pb", "Te", "Bi", "Te"], "cell": [[11.474176, 0.0, 0.0], [-5.737088, 9.936928, 0.0], [0.0, 0.0, 35.962716]], "positions": [[7.376256, 1.419561, 7.0], [4.917504, 0.946374, 8.779352], [5.737088, 3.31231, 10.525004], [7.376256, 1.419561, 12.270655], [4.917504, 0.946374, 14.050007], [6.556672, 5.678245, 7.0], [4.09792, 5.205058, 8.779352], [4.917504, 7.570994, 10.525004], [6.556672, 5.678245, 12.270655], [4.09792, 5.205058, 14.050007], [3.278336, 2.839122, 7.0], [0.819584, 2.365936, 8.779352], [1.639168, 4.731871, 10.525004], [3.278336, 2.839122, 12.270655], [0.819584, 2.365936, 14.050007], [0.0, 0.0, 7.0], [3.278336, 9.463742, 8.779352], [9.835008, 1.892749, 10.525004], [0.0, 0.0, 12.270655], [3.278336, 9.463742, 14.050007], [2.458752, 7.097806, 7.0], [-0.0, 6.624619, 8.779352], [0.819584, 8.990555, 10.525004], [2.458752, 7.097806, 12.270655], [-0.0, 6.624619, 14.050007], [-0.819584, 4.258684, 7.0], [8.19584, 3.785497, 8.779352], [-2.458752, 6.151432, 10.525004], [-0.819584, 4.258684, 12.270655], [8.19584, 3.785497, 14.050007], [-1.639168, 8.517367, 7.0], [-4.09792, 8.04418, 8.779352], [2.458752, 0.473188, 10.525004], [-1.639168, 8.517367, 12.270655], [-4.09792, 8.04418, 14.050007], [1.129583, 4.428683, 19.310975], [2.768752, 6.321432, 21.343745], [0.309999, 6.794618, 17.632007], [0.309999, 6.794618, 23.297362], [-2.148752, 7.267806, 25.250979], [2.768752, 6.321432, 27.283748], [0.309999, 6.794618, 28.962716], [4.407919, 1.589561, 19.310975], [6.047088, 3.48231, 21.343745], [3.588336, 3.955496, 17.632007], [3.588336, 3.955496, 23.297362], [1.129584, 4.428684, 25.250979], [6.047088, 3.48231, 27.283748], [3.588336, 3.955496, 28.962716], [1.949167, 8.687367, 19.310975], [9.325424, 0.643187, 21.343745], [6.866672, 1.116374, 17.632007], [6.866672, 1.116374, 23.297362], [4.40792, 1.589561, 25.250979], [9.325424, 0.643187, 27.283748], [6.866672, 1.116374, 28.962716], [8.505839, 3.009122, 19.310975], [-1.329169, 4.901871, 21.343745], [7.686256, 5.375057, 17.632007], [7.686256, 5.375057, 23.297362], [5.227504, 5.848245, 25.250979], [-1.329169, 4.901871, 27.283748], [7.686256, 5.375057, 28.962716], [0.309999, 0.17, 19.310975], [1.949168, 2.062748, 21.343745], [-0.509585, 2.535935, 17.632007], [-0.509585, 2.535935, 23.297362], [8.50584, 3.009122, 25.250979], [1.949168, 2.062748, 27.283748], [-0.509585, 2.535935, 28.962716], [-2.148753, 7.267806, 19.310975], [-0.509585, 9.160554, 21.343745], [-2.968337, 9.633741, 17.632007], [-2.968337, 9.633741, 23.297362], [0.31, 0.17, 25.250979], [-0.509585, 9.160554, 27.283748], [-2.968337, 9.633741, 28.962716], [5.227503, 5.848244, 19.310975], [6.866672, 7.740993, 21.343745], [4.40792, 8.21418, 17.632007], [4.40792, 8.21418, 23.297362], [1.949168, 8.687367, 25.250979], [6.866672, 7.740993, 27.283748], [4.40792, 8.21418, 28.962716]]}, "relaxed": {"symbols": ["Te", "Bi", "S", "Bi", "Te", "Te", "Bi", "S", "Bi", "Te", "Te", "Bi", "S", "Bi", "Te", "Te", "Bi", "S", "Bi", "Te", "Te", "Bi", "S", "Bi", "Te", "Te", "Bi", "S", "Bi", "Te", "Te", "Bi", "S", "Bi", "Te", "Bi", "Te", "Te", "Pb", "Te", "Bi", "Te", "Bi", "Te", "Te", "Pb", "Te", "Bi", "Te", "Bi", "Te", "Te", "Pb", "Te", "Bi", "Te", "Bi", "Te", "Te", "Pb", "Te", "Bi", "Te", "Bi", "Te", "Te", "Pb", "Te", "Bi", "Te", "Bi", "Te", "Te", "Pb", "Te", "Bi", "Te", "Bi", "Te", "Te", "Pb", "Te", "Bi", "Te"], "cell": [[11.474176, 0.0, 0.0], [-5.737088, 9.936928, 0.0], [0.0, 0.0, 36.000503]], "positions": [[7.374716, 1.418606, 7.00196], [4.923982, 0.948961, 8.740527], [5.742265, 3.319313, 10.413282], [7.373447, 1.418601, 12.140839], [4.912483, 0.94806, 13.887214], [6.559186, 5.678881, 7.002818], [4.096998, 5.196717, 8.738944], [4.922395, 7.57752, 10.44915], [6.561446, 5.682948, 12.137877], [4.104245, 5.226857, 13.865365], [3.279503, 2.840766, 7.00213], [0.815934, 2.369787, 8.735584], [1.639288, 4.738154, 10.432344], [3.285334, 2.835985, 12.130995], [0.850037, 2.369508, 13.869585], [0.000111, -0.001384, 7.003283], [3.275573, 9.463965, 8.736092], [9.841371, 1.876093, 10.43495], [0.001748, -0.004712, 12.141839], [3.260786, 9.480747, 13.884001], [2.459764, 7.099166, 7.000416], [0.002671, 6.626014, 8.738224], [0.806859, 8.984585, 10.428224], [2.470254, 7.109488, 12.109888], [-0.012489, 6.614923, 13.815515], [-0.818906, 4.255944, 7.0], [8.191213, 3.787341, 8.741159], [-2.450837, 6.147507, 10.436307], [-0.824216, 4.241288, 12.107432], [8.200607, 3.766016, 13.87933], [-1.642309, 8.519088, 7.001027], [-4.094708, 8.043306, 8.731903], [2.448013, 0.479639, 10.448045], [-1.657493, 8.528543, 12.12171], [-4.104642, 8.029982, 13.895585], [1.128459, 4.41361, 19.205031], [2.768375, 6.320359, 21.237336], [0.326933, 6.802702, 17.512599], [0.308851, 6.794612, 23.225706], [-2.148653, 7.268403, 25.217174], [2.766902, 6.320787, 27.27735], [0.310089, 6.795152, 29.000503], [4.414767, 1.579331, 19.16712], [6.040037, 3.481727, 21.254878], [3.577149, 3.928009, 17.457341], [3.592539, 3.954951, 23.226419], [1.128613, 4.4281, 25.219803], [6.047498, 3.483326, 27.280681], [3.589403, 3.954351, 28.999863], [1.96849, 8.703528, 19.189802], [9.337309, 0.654377, 21.242091], [6.878712, 1.119007, 17.429989], [6.864807, 1.119496, 23.224386], [4.407936, 1.587602, 25.213848], [9.323324, 0.641314, 27.279391], [6.866756, 1.117613, 28.998918], [8.493535, 3.012752, 19.171889], [-1.334363, 4.908222, 21.239679], [7.684111, 5.390523, 17.440778], [7.683902, 5.369349, 23.227451], [5.225297, 5.8484, 25.214513], [-1.325192, 4.901188, 27.277225], [7.685001, 5.374115, 28.998327], [0.311884, 0.166442, 19.16053], [1.951514, 2.049633, 21.23767], [-0.54356, 2.543917, 17.455099], [-0.50889, 2.536023, 23.229957], [8.506092, 3.011578, 25.215005], [1.94779, 2.066155, 27.279169], [-0.509083, 2.535183, 28.999242], [-2.164474, 7.279207, 19.186719], [-0.50149, 9.155619, 21.244027], [-2.959302, 9.649067, 17.428405], [-2.965369, 9.633583, 23.233249], [0.310321, 0.169632, 25.214152], [-0.511437, 9.159286, 27.278922], [-2.968158, 9.633218, 28.999106], [5.227358, 5.845706, 19.169449], [6.857795, 7.743247, 21.231975], [4.41919, 8.192526, 17.436027], [4.404671, 8.21614, 23.232925], [1.95131, 8.686502, 25.217003], [6.867763, 7.740404, 27.279929], [4.407273, 8.215267, 28.998455]]}}, "notes_on_the_results": {"warnings": ["One barrier is too near zero for this method to settle the type of alignment."]}, "run_times": ["HSE06 bands of a free sheet in our DFT code, on 12×12 k-points, 2 runs (5 to 7 atoms): 15 to 84 s each on 16 vCPUs (AMD EPYC, Intel Xeon).", "HSE06 bands of a free sheet with spin–orbit coupling in our DFT code, on 12×12 k-points, 2 runs (5 to 7 atoms): 1,096 to 1,118 s each on 16 vCPUs (Intel Xeon).", "r²SCAN bands of a free sheet with spin–orbit coupling in our DFT code, on 24×24 k-points, 2 runs (5 to 7 atoms): 25 to 52 s each on 16 vCPUs (Intel Xeon).", "single point in r²SCAN+rVV10, in our DFT code, 3 runs (35 to 84 atoms): 24 to 43 s each on 16 vCPUs (AMD EPYC)."]}